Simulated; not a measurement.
{"material": "TaNi₂ on β-Ga₂O₃(001)", "family": "contacts to zinc oxide and gallium oxide", "design": {"semiconductor": "beta-Ga2O3", "face": "(001)", "contact": "TaNi2"}, "name": "TaNi₂ on β-Ga₂O₃(001)", "semiconductor": "beta-Ga2O3", "semiconductor_face": "(001)", "contact": "TaNi2", "contact_structure": "relaxed from COD 1522278", "contact_space_group": "I4/mmm", "spin": "none, so any magnetic order is left out", "terminating_element": null, "segregated_element": null, "method": "Periodic cells of alternating semiconductor and contact, each with two interfaces and its own orientation of the contact, which takes the strain. The learned potential PET-MAD chose each cell's endings and arrangement. The DFT code then relaxed all but the semiconductor's middle in r²SCAN (PAW, 480 eV). A barrier joins r²SCAN's Fermi level to the bulk's HSE06 band edges through the electrostatic potential in that middle. It and the interface energy are means of the cell's two interfaces. The interface energy is against the bulk semiconductor and the strained contact, whose strain energy is the learned potential's, at the chemical potentials given, which are in the middle of any range that is left free, and against the pure element for any added atoms. That with no reservoir has each cell at the potentials that favour it least, of those that the two crystals allow. A relaxation has settled once its forces are under 0.12 eV/Å and the next step promises under 0.03 eV, or once they are under 0.35 eV/Å and two steps have gained under 0.03 eV.", "check_against_measurements": {"summary": "This method failed its comparison with measurements on such contacts. Against published electron barriers of 28 contacts on ZnO and β-Ga₂O₃, it was 0.57 eV off (root mean square), and 0.28 eV too low on average. The difference between two contacts was 0.75 eV off, which is worse than the 0.25 eV of predicting none, as it makes barriers vary with the metal far more than measured ones do. Compounds and interface energies are unchecked. That comparison came before the search was made to favour stoichiometric faces, and a rerun of most of its cases was still worse than predicting none. The calculated gaps of ZnO and β-Ga₂O₃ are only 2.50 and 4.19 eV, against a measured 3.35 (as quoted in Allen's thesis, University of Canterbury, 2008) and 4.88 (as quoted by Mock et al., Physical Review B 96, 245205, 2017), so hole barriers are probably too low. So these values are this method's, and aren't known to be a real contact's.", "properties": {}}, "notes": ["every interface is clean and at 0 K; the search lets the outer 3 to 4 Å of each crystal mix, which for a reactive metal can take up most or all of the contact, as that may be only 11 Å thick", "the search is short and can miss the lowest arrangement, and the barriers have no image lowering or band bending", "the k-mesh is shifted to leave out the zone's centre, so states at a band's very edge aren't sampled; a negative barrier means that the Fermi level lies in the band, and its size is rough", "in choosing the cells, any more or less O than a stoichiometric face has was priced at whichever end of the semiconductor's range of chemical potentials favours it least"], "caution": "Some of these results are doubtful; see the notes after them.", "electron_barrier_eV": 0.85, "hole_barrier_eV": 3.34, "hse06_band_gap_eV": 4.19, "interface_energy_J_per_m2": 1.08, "interface_energy_with_no_reservoir_J_per_m2": 1.08, "values_are": "means over the cells", "cells_without_a_result": 0, "barrier_standard_error_eV": 0.19, "barrier_standard_error_is": "from the 0.27 eV by which such a contact's cells usually scatter", "chemical_potentials_against_the_elements_eV": {"Ga": -2.61, "O": -1.74, "Ta": -0.48, "Ni": -0.24}, "cells": [{"contact_face": "(103)", "contact_strains_percent": [-0.0, -3.4], "area_angstrom2": 37.2, "formula": "Ga32Ni28O48Ta14", "electron_barrier_eV": 0.77, "hole_barrier_eV": 3.42, "interface_energy_J_per_m2": 0.95, "k_mesh": [4, 4, 1], "largest_force_eV_per_angstrom": 0.027, "relaxation_settled": true, "thickest_mixed_layer_angstrom": 0.0, "contact_atoms": 42, "contact_atoms_over_3.6_angstrom_from_the_semiconductors": 30, "structure_from_the_learned_potential": {"lattice_angstrom": [[-6.077, 0.0, 0.0], [1.519, -6.128, 0.0], [1.515, 1.834, 37.383]], "species": ["Ni", "Ni", "Ta", "Ta", "Ni", "Ni", "Ni", "Ni", "Ni", "Ni", "Ta", "Ta", "O", "O", "Ga", "Ga", "O", "O", "Ga", "Ga", "O", "O", "O", "O", "Ga", "Ga", "O", "O", "Ga", "Ga", "O", "O", "O", "O", "Ga", "Ga", "O", "O", "Ga", "Ga", "O", "O", "O", "O", "Ga", "Ga", "O", "O", "Ga", "Ga", "O", "O", "O", "O", "Ga", "Ga", "O", "O", "Ga", "Ga", "O", "O", "O", "O", "Ga", "Ga", "O", "O", "Ga", "Ga", "O", "O", "O", "O", "Ga", "Ga", "O", "O", "Ga", "Ga", "O", "O", "O", "O", "Ga", "Ga", "O", "O", "Ga", "Ga", "O", "O", "Ta", "Ta", "Ni", "Ni", "Ni", "Ni", "Ni", "Ni", "Ta", "Ta", "Ni", "Ni", "Ni", "Ni", "Ta", "Ta", "Ni", "Ni", "Ni", "Ni", "Ta", "Ta", "Ni", "Ni", "Ni", "Ni", "Ta", "Ta", "Ni", "Ni"], "cartesian_positions_angstrom": [[-1.512, -2.081, -14.656], [-4.557, -2.087, -14.652], [-3.035, -4.126, -14.628], [0.001, -4.128, -14.626], [-6.068, -0.066, -14.514], [-3.039, -0.07, -14.511], [-3.032, -2.251, -12.695], [-0.0, -2.252, -12.692], [-4.554, -4.302, -12.678], [-1.519, -4.304, -12.676], [-1.515, -0.375, -12.407], [-4.555, -0.379, -12.406], [-0.001, -5.984, -10.591], [-3.039, -5.985, -10.59], [-3.037, -2.685, -10.359], [0.001, -2.685, -10.358], [-4.557, -3.766, -9.976], [-1.519, -3.766, -9.976], [-4.558, -5.599, -9.376], [-1.52, -5.6, -9.376], [-3.04, -1.428, -8.875], [0.0, -1.427, -8.875], [-0.0, -5.49, -8.077], [-3.039, -5.49, -8.078], [-1.52, -1.314, -7.449], [-4.558, -1.314, -7.448], [-1.52, -3.21, -7.154], [-4.558, -3.21, -7.154], [-0.0, -4.154, -6.766], [-3.038, -4.154, -6.767], [-0.001, -0.955, -6.288], [-3.038, -0.955, -6.288], [-3.038, -4.655, -5.026], [-0.0, -4.655, -5.026], [0.0, -1.377, -4.484], [-3.038, -1.377, -4.484], [-4.557, -2.371, -4.196], [-1.519, -2.371, -4.196], [-4.557, -4.28, -3.866], [-1.519, -4.28, -3.866], [0.0, -0.043, -3.178], [-3.038, -0.043, -3.178], [-3.038, -4.115, -2.462], [0.0, -4.115, -2.462], [-3.038, -6.005, -1.775], [0.0, -6.005, -1.775], [-4.557, -1.787, -1.445], [-1.519, -1.787, -1.445], [-3.038, -2.78, -1.156], [0.0, -2.78, -1.156], [-4.557, -5.652, -0.616], [-1.519, -5.652, -0.616], [-3.038, -3.248, 0.616], [0.0, -3.248, 0.616], [-4.557, -6.119, 1.156], [-1.519, -6.119, 1.156], [-4.557, -0.985, 1.445], [-1.519, -0.985, 1.445], [-4.557, -2.894, 1.775], [-1.519, -2.894, 1.775], [-4.557, -4.785, 2.462], [-1.519, -4.785, 2.462], [-3.038, -2.729, 3.178], [0.0, -2.729, 3.178], [-3.038, -4.619, 3.866], [0.0, -4.619, 3.866], [-4.557, -0.401, 4.196], [-1.519, -0.401, 4.196], [-3.038, -1.394, 4.484], [0.0, -1.394, 4.484], [-4.557, -4.245, 5.028], [-1.519, -4.245, 5.027], [-3.038, -1.816, 6.288], [-0.001, -1.816, 6.288], [-4.556, -4.745, 6.768], [-1.518, -4.745, 6.767], [0.001, -5.688, 7.157], [-3.037, -5.688, 7.157], [-1.519, -1.458, 7.449], [-4.558, -1.458, 7.447], [-1.519, -3.411, 8.078], [-4.558, -3.409, 8.079], [0.002, -1.343, 8.873], [-3.041, -1.344, 8.873], [-0.0, -3.3, 9.378], [-3.038, -3.3, 9.378], [-3.037, -5.131, 9.99], [0.0, -5.131, 9.99], [0.001, -0.09, 10.355], [-3.037, -0.09, 10.356], [-1.519, -2.911, 10.588], [-4.557, -2.911, 10.588], [-1.518, -2.383, 12.402], [-4.557, -2.387, 12.403], [-0.003, -4.595, 12.669], [-3.037, -4.592, 12.667], [0.002, -0.509, 12.691], [-3.042, -0.511, 12.694], [-3.033, -2.7, 14.502], [-0.003, -2.705, 14.505], [-4.556, -4.768, 14.618], [-1.52, -4.771, 14.62], [-1.515, -0.687, 14.652], [-4.56, -0.693, 14.656], [-3.042, -5.186, 16.678], [0.004, -5.181, 16.674], [-0.001, -1.098, 16.638], [-3.037, -1.094, 16.636], [-4.554, -3.121, 16.608], [-1.523, -3.126, 16.612], [-4.553, -1.486, 18.67], [-1.523, -1.492, 18.674], [0.001, -3.53, 18.687], [-3.041, -3.532, 18.688], [-4.561, -5.576, 18.709], [-1.515, -5.571, 18.705], [-4.561, -3.939, 20.767], [-1.516, -3.934, 20.762], [-0.002, -5.967, 20.742], [-3.038, -5.964, 20.74], [0.003, -1.875, 20.7], [-3.043, -1.88, 20.704]]}, "structure_relaxed_in_r2scan": {"lattice_angstrom": [[-6.077, 0.0, 0.0], [1.519, -6.128, 0.0], [1.498, 1.845, 37.405]], "species": ["Ni", "Ni", "Ta", "Ta", "Ni", "Ni", "Ni", "Ni", "Ni", "Ni", "Ta", "Ta", "O", "O", "Ga", "Ga", "O", "O", "Ga", "Ga", "O", "O", "O", "O", "Ga", "Ga", "O", "O", "Ga", "Ga", "O", "O", "O", "O", "Ga", "Ga", "O", "O", "Ga", "Ga", "O", "O", "O", "O", "Ga", "Ga", "O", "O", "Ga", "Ga", "O", "O", "O", "O", "Ga", "Ga", "O", "O", "Ga", "Ga", "O", "O", "O", "O", "Ga", "Ga", "O", "O", "Ga", "Ga", "O", "O", "O", "O", "Ga", "Ga", "O", "O", "Ga", "Ga", "O", "O", "O", "O", "Ga", "Ga", "O", "O", "Ga", "Ga", "O", "O", "Ta", "Ta", "Ni", "Ni", "Ni", "Ni", "Ni", "Ni", "Ta", "Ta", "Ni", "Ni", "Ni", "Ni", "Ta", "Ta", "Ni", "Ni", "Ni", "Ni", "Ta", "Ta", "Ni", "Ni", "Ni", "Ni", "Ta", "Ta", "Ni", "Ni"], "cartesian_positions_angstrom": [[-1.51, -2.095, -14.667], [-4.55, -2.096, -14.666], [-3.034, -4.135, -14.611], [0.004, -4.136, -14.61], [-6.073, -0.078, -14.523], [-3.037, -0.079, -14.522], [-3.027, -2.281, -12.69], [0.009, -2.282, -12.69], [-4.554, -4.359, -12.659], [-1.518, -4.36, -12.658], [-1.513, -0.432, -12.403], [-4.552, -0.434, -12.402], [-0.001, -5.97, -10.596], [-3.039, -5.97, -10.596], [-3.04, -2.677, -10.362], [-0.002, -2.678, -10.362], [-4.558, -3.752, -9.944], [-1.52, -3.752, -9.944], [-4.558, -5.591, -9.382], [-1.52, -5.591, -9.382], [-3.04, -1.416, -8.842], [-0.0, -1.416, -8.843], [-0.001, -5.476, -8.069], [-3.038, -5.477, -8.069], [-1.519, -1.296, -7.456], [-4.558, -1.296, -7.456], [-1.52, -3.189, -7.108], [-4.558, -3.189, -7.108], [-0.0, -4.143, -6.771], [-3.039, -4.143, -6.771], [-0.001, -0.941, -6.27], [-3.038, -0.942, -6.271], [-3.038, -4.636, -5.015], [-0.0, -4.636, -5.015], [0.0, -1.377, -4.484], [-3.038, -1.377, -4.484], [-4.557, -2.371, -4.196], [-1.519, -2.371, -4.196], [-4.557, -4.28, -3.866], [-1.519, -4.28, -3.866], [0.0, -0.043, -3.178], [-3.038, -0.043, -3.178], [-3.038, -4.115, -2.462], [0.0, -4.115, -2.462], [-3.038, -6.005, -1.775], [0.0, -6.005, -1.775], [-4.557, -1.787, -1.445], [-1.519, -1.787, -1.445], [-3.038, -2.78, -1.156], [0.0, -2.78, -1.156], [-4.557, -5.652, -0.616], [-1.519, -5.652, -0.616], [-3.038, -3.248, 0.616], [0.0, -3.248, 0.616], [-4.557, -6.119, 1.156], [-1.519, -6.119, 1.156], [-4.557, -0.985, 1.445], [-1.519, -0.985, 1.445], [-4.557, -2.894, 1.775], [-1.519, -2.894, 1.775], [-4.557, -4.785, 2.462], [-1.519, -4.785, 2.462], [-3.038, -2.729, 3.178], [0.0, -2.729, 3.178], [-3.038, -4.619, 3.866], [0.0, -4.619, 3.866], [-4.557, -0.401, 4.196], [-1.519, -0.401, 4.196], [-3.038, -1.394, 4.484], [0.0, -1.394, 4.484], [-4.557, -4.263, 5.015], [-1.519, -4.264, 5.016], [-3.037, -1.831, 6.27], [0.002, -1.83, 6.271], [-4.556, -4.757, 6.771], [-1.518, -4.757, 6.771], [0.002, -5.71, 7.109], [-3.037, -5.711, 7.109], [-1.518, -1.476, 7.456], [-4.555, -1.476, 7.456], [-1.517, -3.424, 8.069], [-4.556, -3.424, 8.069], [0.002, -1.356, 8.842], [-3.035, -1.356, 8.844], [0.003, -3.31, 9.384], [-3.036, -3.31, 9.383], [-3.035, -5.148, 9.947], [0.004, -5.149, 9.947], [0.004, -0.097, 10.364], [-3.034, -0.097, 10.365], [-1.516, -2.931, 10.597], [-4.554, -2.932, 10.597], [-1.52, -2.34, 12.403], [-4.559, -2.342, 12.404], [0.001, -4.544, 12.657], [-3.035, -4.544, 12.656], [-0.004, -0.493, 12.692], [-3.045, -0.493, 12.692], [-3.034, -2.697, 14.522], [0.001, -2.698, 14.522], [-4.556, -4.768, 14.609], [-1.518, -4.769, 14.61], [-1.522, -0.68, 14.666], [-4.561, -0.682, 14.667], [-3.044, -5.178, 16.685], [-0.004, -5.176, 16.684], [-0.005, -1.092, 16.646], [-3.042, -1.091, 16.646], [-4.558, -3.128, 16.628], [-1.522, -3.129, 16.629], [-4.566, -1.486, 18.7], [-1.529, -1.488, 18.701], [-0.007, -3.529, 18.702], [-3.046, -3.53, 18.702], [-4.564, -5.572, 18.704], [-1.525, -5.571, 18.703], [-4.572, -3.931, 20.777], [-1.532, -3.929, 20.776], [-0.012, -5.968, 20.759], [-3.049, -5.967, 20.759], [-0.009, -1.88, 20.719], [-3.049, -1.882, 20.72]]}}, {"contact_face": "(103)", "contact_strains_percent": [-0.0, -3.4], "area_angstrom2": 37.2, "formula": "Ga32Ni28O48Ta14", "electron_barrier_eV": 0.92, "hole_barrier_eV": 3.26, "interface_energy_J_per_m2": 1.22, "k_mesh": [4, 4, 1], "largest_force_eV_per_angstrom": 0.101, "relaxation_settled": true, "thickest_mixed_layer_angstrom": 0.0, "contact_atoms": 42, "contact_atoms_over_3.6_angstrom_from_the_semiconductors": 30, "structure_from_the_learned_potential": {"lattice_angstrom": [[-6.077, 0.0, 0.0], [1.519, -6.128, 0.0], [0.01, -0.382, 37.342]], "species": ["Ni", "Ni", "Ta", "Ta", "Ni", "Ni", "Ni", "Ni", "Ni", "Ni", "Ta", "Ta", "O", "O", "Ga", "Ga", "O", "O", "Ga", "Ga", "O", "O", "O", "O", "Ga", "Ga", "O", "O", "Ga", "Ga", "O", "O", "O", "O", "Ga", "Ga", "O", "O", "Ga", "Ga", "O", "O", "O", "O", "Ga", "Ga", "O", "O", "Ga", "Ga", "O", "O", "O", "O", "Ga", "Ga", "O", "O", "Ga", "Ga", "O", "O", "O", "O", "Ga", "Ga", "O", "O", "Ga", "Ga", "O", "O", "O", "O", "Ga", "Ga", "O", "O", "Ga", "Ga", "O", "O", "O", "O", "Ga", "Ga", "O", "O", "Ga", "Ga", "O", "O", "Ta", "Ta", "Ni", "Ni", "Ni", "Ni", "Ni", "Ni", "Ta", "Ta", "Ni", "Ni", "Ta", "Ta", "Ni", "Ni", "Ni", "Ni", "Ta", "Ta", "Ni", "Ni", "Ni", "Ni", "Ta", "Ta", "Ni", "Ni", "Ni", "Ni"], "cartesian_positions_angstrom": [[-0.032, -0.403, -14.614], [-3.01, -0.364, -14.592], [-1.532, -2.446, -14.62], [-4.552, -2.422, -14.604], [-3.072, -4.485, -14.539], [0.027, -4.436, -14.481], [-0.023, -2.02, -12.644], [-3.019, -1.978, -12.632], [-1.586, -4.008, -12.555], [-4.502, -3.982, -12.512], [-3.049, -6.155, -12.466], [0.007, -6.131, -12.461], [-3.039, -5.96, -10.581], [-0.002, -5.941, -10.577], [-0.003, -2.68, -10.363], [-3.032, -2.676, -10.36], [-4.554, -3.763, -10.012], [-1.521, -3.761, -9.983], [-4.558, -5.601, -9.379], [-1.521, -5.6, -9.378], [-3.04, -1.425, -8.884], [-0.0, -1.427, -8.886], [-3.04, -5.491, -8.076], [0.001, -5.49, -8.072], [-1.52, -1.311, -7.451], [-4.559, -1.312, -7.45], [-4.558, -3.212, -7.172], [-1.52, -3.21, -7.164], [-3.039, -4.151, -6.768], [-0.001, -4.151, -6.768], [-0.001, -0.96, -6.29], [-3.039, -0.961, -6.291], [-3.039, -4.651, -5.028], [0.0, -4.65, -5.028], [0.0, -1.377, -4.484], [-3.038, -1.377, -4.484], [-4.557, -2.371, -4.196], [-1.519, -2.371, -4.196], [-4.557, -4.28, -3.866], [-1.519, -4.28, -3.866], [0.0, -0.043, -3.178], [-3.038, -0.043, -3.178], [-3.038, -4.115, -2.462], [0.0, -4.115, -2.462], [-3.038, -6.005, -1.775], [0.0, -6.005, -1.775], [-4.557, -1.787, -1.445], [-1.519, -1.787, -1.445], [-3.038, -2.78, -1.156], [0.0, -2.78, -1.156], [-4.557, -5.652, -0.616], [-1.519, -5.652, -0.616], [-3.038, -3.248, 0.616], [0.0, -3.248, 0.616], [-4.557, -6.119, 1.156], [-1.519, -6.119, 1.156], [-4.557, -0.985, 1.445], [-1.519, -0.985, 1.445], [-4.557, -2.894, 1.775], [-1.519, -2.894, 1.775], [-4.557, -4.785, 2.462], [-1.519, -4.785, 2.462], [-3.038, -2.729, 3.178], [0.0, -2.729, 3.178], [-3.038, -4.619, 3.866], [0.0, -4.619, 3.866], [-4.557, -0.401, 4.196], [-1.519, -0.401, 4.196], [-3.038, -1.394, 4.484], [0.0, -1.394, 4.484], [-4.557, -4.247, 5.029], [-1.518, -4.247, 5.029], [-3.038, -1.812, 6.291], [-0.0, -1.811, 6.291], [-1.517, -4.749, 6.768], [-4.556, -4.748, 6.768], [-3.037, -5.689, 7.166], [0.002, -5.688, 7.172], [-1.519, -1.46, 7.451], [-4.557, -1.46, 7.45], [-4.558, -3.409, 8.073], [-1.518, -3.41, 8.074], [-3.039, -1.346, 8.884], [0.001, -1.344, 8.884], [0.0, -3.298, 9.38], [-3.037, -3.299, 9.379], [-3.036, -5.138, 9.996], [-0.0, -5.136, 10.014], [-3.04, -0.096, 10.358], [0.004, -0.094, 10.36], [-1.518, -2.942, 10.58], [-4.556, -2.954, 10.578], [-4.561, -2.757, 12.461], [-1.512, -2.742, 12.464], [-0.038, -4.907, 12.515], [-2.999, -4.891, 12.541], [-3.048, -0.777, 12.636], [0.015, -0.75, 12.642], [-4.571, -4.444, 14.488], [-1.496, -4.414, 14.524], [-1.52, -0.336, 14.606], [-4.549, -0.322, 14.615], [-3.052, -2.392, 14.595], [0.023, -2.369, 14.606], [-3.036, -4.004, 16.602], [0.008, -3.999, 16.602], [-4.558, -6.031, 16.634], [-1.509, -6.024, 16.638], [-4.546, -1.953, 16.643], [-1.521, -1.964, 16.632], [-3.035, -1.574, 18.668], [0.007, -1.57, 18.671], [-4.559, -3.619, 18.658], [-1.507, -3.613, 18.667], [-3.031, -5.65, 18.68], [0.003, -5.657, 18.678], [-1.507, -5.264, 20.738], [-4.559, -5.277, 20.733], [-4.535, -1.172, 20.714], [-1.53, -1.196, 20.693], [-3.048, -3.252, 20.697], [0.021, -3.233, 20.714]]}, "structure_relaxed_in_r2scan": {"lattice_angstrom": [[-6.077, 0.0, 0.0], [1.519, -6.128, 0.0], [-0.032, 0.077, 37.491]], "species": ["Ni", "Ni", "Ta", "Ta", "Ni", "Ni", "Ni", "Ni", "Ni", "Ni", "Ta", "Ta", "O", "O", "Ga", "Ga", "O", "O", "Ga", "Ga", "O", "O", "O", "O", "Ga", "Ga", "O", "O", "Ga", "Ga", "O", "O", "O", "O", "Ga", "Ga", "O", "O", "Ga", "Ga", "O", "O", "O", "O", "Ga", "Ga", "O", "O", "Ga", "Ga", "O", "O", "O", "O", "Ga", "Ga", "O", "O", "Ga", "Ga", "O", "O", "O", "O", "Ga", "Ga", "O", "O", "Ga", "Ga", "O", "O", "O", "O", "Ga", "Ga", "O", "O", "Ga", "Ga", "O", "O", "O", "O", "Ga", "Ga", "O", "O", "Ga", "Ga", "O", "O", "Ta", "Ta", "Ni", "Ni", "Ni", "Ni", "Ni", "Ni", "Ta", "Ta", "Ni", "Ni", "Ta", "Ta", "Ni", "Ni", "Ni", "Ni", "Ta", "Ta", "Ni", "Ni", "Ni", "Ni", "Ta", "Ta", "Ni", "Ni", "Ni", "Ni"], "cartesian_positions_angstrom": [[-0.013, -0.681, -14.664], [-2.99, -0.624, -14.63], [-1.504, -2.718, -14.69], [-4.52, -2.691, -14.659], [-3.055, -4.784, -14.638], [0.069, -4.729, -14.585], [-0.039, -2.235, -12.641], [-2.987, -2.202, -12.63], [-1.558, -4.31, -12.734], [-4.454, -4.243, -12.656], [-3.033, -6.429, -12.461], [0.027, -6.374, -12.46], [-3.041, -5.928, -10.619], [-0.004, -5.906, -10.613], [-0.015, -2.692, -10.322], [-3.04, -2.689, -10.322], [-4.562, -3.734, -9.895], [-1.528, -3.73, -9.855], [-4.56, -5.58, -9.388], [-1.522, -5.58, -9.387], [-3.042, -1.393, -8.846], [-0.004, -1.396, -8.843], [-3.043, -5.462, -8.066], [0.0, -5.462, -8.063], [-1.522, -1.271, -7.449], [-4.558, -1.271, -7.449], [-4.559, -3.166, -7.098], [-1.52, -3.164, -7.085], [-3.04, -4.125, -6.77], [-0.002, -4.125, -6.769], [-0.0, -0.924, -6.266], [-3.04, -0.92, -6.264], [-3.039, -4.632, -5.016], [0.0, -4.633, -5.015], [0.0, -1.377, -4.484], [-3.038, -1.377, -4.484], [-4.557, -2.371, -4.196], [-1.519, -2.371, -4.196], [-4.557, -4.28, -3.866], [-1.519, -4.28, -3.866], [0.0, -0.043, -3.178], [-3.038, -0.043, -3.178], [-3.038, -4.115, -2.462], [0.0, -4.115, -2.462], [-3.038, -6.005, -1.775], [0.0, -6.005, -1.775], [-4.557, -1.787, -1.445], [-1.519, -1.787, -1.445], [-3.038, -2.78, -1.156], [0.0, -2.78, -1.156], [-4.557, -5.652, -0.616], [-1.519, -5.652, -0.616], [-3.038, -3.248, 0.616], [0.0, -3.248, 0.616], [-4.557, -6.119, 1.156], [-1.519, -6.119, 1.156], [-4.557, -0.985, 1.445], [-1.519, -0.985, 1.445], [-4.557, -2.894, 1.775], [-1.519, -2.894, 1.775], [-4.557, -4.785, 2.462], [-1.519, -4.785, 2.462], [-3.038, -2.729, 3.178], [0.0, -2.729, 3.178], [-3.038, -4.619, 3.866], [0.0, -4.619, 3.866], [-4.557, -0.401, 4.196], [-1.519, -0.401, 4.196], [-3.038, -1.394, 4.484], [0.0, -1.394, 4.484], [-4.557, -4.276, 5.018], [-1.518, -4.276, 5.018], [-3.036, -1.861, 6.263], [0.002, -1.862, 6.262], [-1.516, -4.797, 6.767], [-4.555, -4.798, 6.768], [-3.035, -5.755, 7.094], [0.003, -5.755, 7.097], [-1.515, -1.523, 7.452], [-4.555, -1.523, 7.451], [-4.552, -3.464, 8.064], [-1.515, -3.464, 8.064], [-3.034, -1.404, 8.847], [0.006, -1.403, 8.849], [0.006, -3.351, 9.387], [-3.032, -3.351, 9.387], [-3.028, -5.201, 9.884], [0.009, -5.198, 9.897], [-3.029, -0.117, 10.333], [0.012, -0.116, 10.333], [-1.513, -3.016, 10.612], [-4.55, -3.022, 10.611], [-4.567, -2.587, 12.465], [-1.524, -2.574, 12.464], [-0.035, -4.715, 12.671], [-3.046, -4.696, 12.692], [-3.045, -0.636, 12.638], [0.014, -0.63, 12.64], [-4.585, -4.24, 14.604], [-1.526, -4.232, 14.609], [-1.536, -0.161, 14.671], [-4.571, -0.156, 14.676], [-3.051, -2.214, 14.646], [-0.006, -2.198, 14.658], [-3.05, -3.827, 16.69], [-0.015, -3.827, 16.69], [-4.568, -5.863, 16.718], [-1.535, -5.866, 16.712], [-4.566, -1.788, 16.684], [-1.526, -1.783, 16.689], [-3.054, -1.405, 18.742], [-0.007, -1.4, 18.746], [-4.575, -3.457, 18.735], [-1.526, -3.442, 18.751], [-3.037, -5.479, 18.751], [-0.021, -5.493, 18.736], [-1.52, -5.092, 20.805], [-4.574, -5.109, 20.793], [-4.558, -1.002, 20.816], [-1.547, -1.029, 20.79], [-3.069, -3.078, 20.761], [0.013, -3.054, 20.781]]}}], "notes_on_the_results": {"notes": ["the valence edge is the highest level on the k-mesh, without spin–orbit coupling, so the gap and the hole barrier may be a little over this method's converged values"]}, "run_times": ["structure search with the learned potential PET-MAD, 4 runs (122 to 240 atoms): 578 to 1,300 s each on 16 vCPUs (AMD EPYC).", "r²SCAN relaxation, 2 runs (122 atoms): 147 to 183 s each on 16 vCPUs (AMD EPYC).", "r²SCAN single point (122 atoms): 416 s on 16 vCPUs (AMD EPYC).", "r²SCAN single point (122 atoms): 205 s on 16 vCPUs (AMD EPYC)."]}